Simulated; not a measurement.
{"formula": "V2C", "space_group": "Pbcn", "property": "relaxed structure and ground state", "method": {"name": "optB86b-vdW", "program": "VASP 6.6.1", "in_general": "The crystal is relaxed with density functional theory in VASP, a plane-wave PAW code, using optB86b-vdW, a nonlocal van der Waals functional, with spin. DFT starts from a learned potential's guess (PET-MAD or PET-OMat) where that lies near the starting structure, and from the starting structure too where the guess goes far. A few collinear magnetic orders are tried wherever a moment survives, and the relaxation keeps the starting symmetry unless such an order lowers it. All this is at 0 K, for perfectly ordered crystals, without zero-point energy, spin–orbit coupling or a Hubbard U. VASP gives the energies, forces and stresses, and our own optimiser moves the atoms and the cell, with the stress corrected for the finite cutoff."}, "structure": {"cell": {"a": 4.519, "b": 5.717, "c": 5.006}, "sites": [["V", "8d", 0.2438, 0.1176, 0.0762], ["C", "4c", 0, 0.3737, 0.25]], "relaxed_in": "optB86b-vdW", "starting_structure": "a measured one from the Crystallography Open Database", "before_relaxation": {"space_group": "Pbcn", "cell": {"a": 4.567, "b": 5.744, "c": 5.026}, "sites": [["V", "8d", 0.247, 0.132, 0.079], ["C", "4c", 0, 0.38, 0.25]]}}, "values": {"volume_Å3_per_atom": 10.78, "density_g_per_cm3": 5.85, "formation_energy_eV_per_atom": -0.532, "band_gap_eV": 0.0, "magnetic_order": "none"}, "measured": ["Measured at an unlisted temperature: a = 4.567 Å, b = 5.744 Å and c = 5.026 Å (Dopovidi Akademii Nauk Ukrains'koi RSR, Seriya A: Fiziko-Matematichni Ta Tekhnichni Nauki 41, 387, 1979; COD 1533881). The relaxed volume is 1.9% smaller. In the measured cell, the relaxed fractional coordinates put every atom within 0.09 Å of its measured place."], "notes_on_the_results": {"notes": ["Relaxed V₂C: space group Pbcn, 12 atoms in the primitive cell, 10.78 Å³ per atom, 5.85 g/cm³", "Neighbours: V has 3 C (1 at 2.00, 1 at 2.01 and 1 at 2.03 Å) and 12 V at 2.69 to 2.93 Å. C has 6 V (2 at 2.00, 2 at 2.01 and 2 at 2.03 Å) [CV₆ octahedron].", "Formation energy: −0.532 eV per atom, from bcc V (space group Im-3m) and graphite (space group P6_3/mmc).", "Magnetism: no moments. No lower state came from starting with parallel or opposed spins.", "Band gap (optB86b-vdW): none, so it is a metal. The density of states at the Fermi level, averaged over about 0.1 eV, is 0.53 per eV per atom."]}, "run_times": {"this_calculation": ["VASP, optB86b-vdW single point, 10 runs (12 atoms): from 57 s (36 k-points, spin-polarised, light settings) to 2.8 min (200 k-points, spin-polarised, light settings) on 16 vCPUs, summing to 21 min.", "The learned potential PET-OMat, finite-difference Hessian to precondition DFT's relaxation (12 atoms): 9 s on 4 vCPUs (AMD EPYC).", "VASP, optB86b-vdW relaxation (12 atoms, 160 k-points, 4 steps): 4.3 min on 16 vCPUs (AMD EPYC).", "VASP, optB86b-vdW single point with band energies (12 atoms, 360 k-points, bands at 180 k-points): 7.0 min on 16 vCPUs (AMD EPYC).", "Together these used 8.6 vCPU-hours."]}}